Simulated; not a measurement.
{"formula": "RbEuSiS4", "space_group": "P2_12_12_1", "property": "magnetic ground state among collinear orders", "method": {"name": "r²SCAN+rVV10", "program": "dft", "known_error": "On compounds whose moments are Eu's in our tests, it told rightly whether a magnet has a net moment or is an antiferromagnet in 40 of 65, gave a net moment to 25 of the 51 antiferromagnets, and gave moments to all 6 that have no magnetic order. Its competing phases and elements may have used one too. Put on one zero, their energies agreed within 0.13 meV per atom in nine of ten, but about one magnetic run in fifty ended in another state."}, "notes": ["The moments are spins alone, and a site's is that within a sphere whose radius is about 0.4 of its atom's shortest bond.", "A label such as S1 counts that element's sites, in the structure's order.", "The polarisation is averaged over about 0.1 eV.", "r²SCAN can make the volume of a compound of divalent Eu 5% too small. It also binds trivalent Eu too weakly, by about 0.6 eV for each Eu atom beyond its usual error, in our test against measurement."], "caution": "Some of these results are doubtful; see the notes after them.", "values": {"magnetic_order": "ferromagnetic", "kind_of_order_is_decided_in_this_method": false, "net_moment_μB_per_formula_unit": 6.0, "magnetisation_T": 0.38, "site_moments_μB": {"Eu": 6.34, "S1": -0.05, "S2": -0.06, "S3": -0.07, "S4": -0.07}, "spin_polarisation_at_fermi_level_percent": 100, "whole_band_gap_of_the_insulating_spin_eV": 3.92, "list_of_orders": [{"order": "parallel spins", "energy_meV_per_magnetic_atom": 0}, {"order": "spins opposed in none of the Eu–Eu pairs at 4.42 Å and half at 8.45 Å", "energy_meV_per_magnetic_atom": 0.2}, {"order": "spins opposed in none of the Eu–Eu pairs at 4.42 Å and all at 8.45 Å", "energy_meV_per_magnetic_atom": 0.5}, {"order": "spins opposed in half of the Eu–Eu pairs at 4.42 Å and none at 8.45 Å", "energy_meV_per_magnetic_atom": 2.6}, {"order": "spins opposed in all of the Eu–Eu pairs at 4.42 Å and none at 8.45 Å", "energy_meV_per_magnetic_atom": 6.9}]}, "structure": {"cell": {"a": 6.486, "b": 6.684, "c": 16.856}, "sites": [["Rb", "4a", 0.0253, 0.0064, 0.0329], ["Eu", "4a", 0.2122, 0.0327, 0.7764], ["Si", "4a", 0.2141, 0.5143, 0.1612], ["S", "4a", 0.0418, 0.0147, 0.4153], ["S", "4a", 0.0687, 0.2544, 0.6392], ["S", "4a", 0.1113, 0.7527, 0.6484], ["S", "4a", 0.1129, 0.5611, 0.2797]], "relaxed_in": "r²SCAN+rVV10", "starting_structure": "a calculated one from the Materials Project"}, "ground_state": {"method": "r²SCAN+rVV10", "program": "dft", "energy_above_hull_meV_per_atom": 0}, "notes_on_the_results": {"notes": ["By their coarse meshes of k-points, the list's energies can be several meV off.", "Learned potentials relaxed some other structures of this formula and put them higher, and DFT didn't calculate them, so one may still be lower.", "Its Eu has a moment of about 6 μB, which marks it as trivalent, or nearly so. The real trivalent ion has no moment in its ground state, since its orbital moment, which is left out here, cancels its spin. r²SCAN+rVV10 also puts its one empty majority-spin 4f level at or just above the Fermi level, which closes any real gap or makes it far too narrow.", "The magnetic order is undecided, since the lowest states are too close to rank with confidence. One of them has opposed spins and no net moment, and the values are for another.", "This is the lowest state found from 15 collinear starts. The list's distances and energies, per Eu, are from rougher runs with fewer k-points, on the structure relaxed from parallel spins. With the full k-points, and relaxed only where that promised a gain, the best other state lies 0.2 meV per Eu higher. The list leaves out further states, from +2.7 up.", "It is a half-metal, with its gap in the minority spin. r²SCAN puts europium's filled 4f states too high, which often closes a gap, and then makes its magnetic order and spin polarisation unreliable. In that functional the crystal's electrons nearly fill whole bands, so the real one may well be a semiconductor.", "r²SCAN+rVV10 can choose the wrong magnetic order in a metal."]}}